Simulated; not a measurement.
{"formula": "Cs2NpB2O7", "space_group": "C2/c", "property": "refractive index and optical absorption", "method": {"name": "r²SCAN by independent particles, moved to HSE06's gap, without excitons, local fields, phonons or spin–orbit coupling", "program": "dft", "known_error": "We have no test on magnets, and in our tests on 54 other crystals with direct gaps over 1.2 eV, it missed the refractive index measured below the gap by 3% on average."}, "notes": ["Spin–orbit coupling, which is left out, splits a partly filled f shell, and may change the gap and this spectrum markedly.", "The onsets share the error of HSE06's gap. We have no test on such magnets, and in our tests on four magnetic dioxides of actinides HSE06 missed the measured gap by 0.3 eV on average.", "Coordinates of k are in the reciprocal axes of the conventional cell.", "The remaining notes are on the crystal's structure and ground state.", "A partly filled 5f shell has several states in r²SCAN, and a calculation can end in one that is up to 0.1 eV per atom above the lowest, with another gap and another ranking of the magnetic orders.", "The ground state's moments on neptunium are the spins alone, without the orbital moments that spin–orbit coupling brings. The real moments on neptunium, and their order, may be quite different, or they may vanish.", "r²SCAN puts the filled 5f levels of neptunium too high and the empty ones too low, so the real gap may be much wider than r²SCAN's, as it was by 1.5 to 2 eV in our tests of three dioxides.", "With spin–orbit coupling a gap in r²SCAN is usually too narrow, so it needn't be nearer the real one than the gap without.", "r²SCAN can choose the wrong magnetic order, or give one to a crystal that really has none."], "caution": "Some of these results are doubtful; see the notes after them.", "values": {"refractive_index_at_long_wavelengths": 1.72, "electronic_permittivity": 2.97, "refractive_index_at_589_nm": 1.75, "refractive_index_at_589_nm_by_polarisation": {"nearly perpendicular to the bc plane": 1.72, "at 4° from c": 1.76, "along b": 1.78}, "birefringence_at_long_wavelengths": 0.049, "birefringence_at_589_nm": 0.058, "abbe_number": 35, "onset_of_direct_absorption_at_1_per_μm_eV": 4.61, "onset_above_band_gap_eV": 0.84, "onset_of_direct_absorption_at_10_per_μm_eV": 4.71, "direct_absorption_at_589_nm_per_μm": 0, "efficiency_of_an_ideal_solar_cell_0.5_μm_thick_by_direct_absorption_percent": 0.0}, "structure": {"cell": {"a": 13.165, "b": 5.325, "c": 13.334, "beta": 117.14}, "sites": [["Cs", "8f", 0.1027, 0.2191, 0.6505], ["Np", "4c", 0.25, 0.25, 0], ["B", "8f", 0.0871, 0.2577, 0.3527], ["O", "4e", 0, 0.1712, 0.25], ["O", "8f", 0.119, 0.4981, 0.8678], ["O", "8f", 0.1343, 0.0768, 0.4334], ["O", "8f", 0.1888, 0.3045, 0.0962]], "relaxed_in": "r²SCAN", "starting_structure": "a guess, made by putting other elements into another crystal's structure, and relaxing or resizing it with learned potentials"}, "ground_state": {"method": "r²SCAN", "program": "dft", "energy_above_hull_meV_per_atom": 0, "magnetic_order": "ferromagnetic", "kind_of_order_is_decided_in_this_method": false}, "notes_on_the_results": {"notes": ["Every transition is moved up by 2.05 eV, which makes the least direct gap 3.84 eV, as in HSE06. The band gap in HSE06 is 3.77 eV, and without phonons nothing is absorbed between the two.", "The transition across r²SCAN's least direct gap, at the zone-boundary point k = (0.5, 0.5, −0.5), is forbidden or nearly so: its Kane energy 2|p|²/m is under 0.01 eV. No transition at that point up to 3.0 eV higher has a mean Kane energy of 1 eV.", "Direct absorption that is under 1 per μm, but can still matter in a thick piece, begins at the least direct gap of 3.84 eV.", "Some polarisation reaches 1 per μm at 4.60 eV, and at 5.17 eV all of them do, a spread of 0.57 eV. The first polarisation lies along b and the last at 27° from c, 90° apart.", "Up to 11 eV, the mean ε₂, smoothed by 0.1 eV, has peaks of 2.2 at 5.3 eV, 1.0 at 6.4 eV, 1.6 at 9.0 eV and 3.9 at 10.9 eV.", "The shift exceeds the gap that it corrects, so the strength of the absorption near the edge is uncertain. Where that absorption is strong, the index is uncertain too, even at long wavelengths. In a magnet one shift for all transitions is crude, and those within an ion's own shell, which colour many such crystals, are missing. With Np, spin–orbit coupling could lower the edge by anything from almost nothing to about 1.2 eV, and no value from this spectrum is corrected for that. If p, d or f levels of Np form a band edge, spin–orbit coupling mixes them, which can brighten a weak or forbidden transition, though not one that parity forbids, and can shrink the spread between polarisations. r²SCAN misplaces the f levels of Np, so the transitions from or to them are unreliable.", "The remaining notes are on the crystal's structure and ground state.", "The magnetic order is undecided, since the lowest states are too close to rank with confidence."]}, "run_times": {"this_property": ["HSE06 single point with band energies, 2 runs (24 atoms, 25 k-points, bands at 8 k-points, spin-polarised): 6.3 to 7.8 min each on 16 vCPUs (AMD EPYC).", "PBEsol+U single point, 2 runs (24 atoms, 9 k-points, spin-polarised): 25 to 30 s each on 4 vCPUs (Intel Xeon).", "PBEsol+U search for the lowest filling of the orbitals (24 atoms, 9 k-points, spin-polarised, light settings): 2.1 min on 4 vCPUs (Intel Xeon).", "r²SCAN single point with independent-particle optics, 2 runs (24 atoms, 120 k-points, spin-polarised): 74 s (1 k-point for the optics, 61 empty bands) and 27 min (108 empty bands, k·p interpolation between the k-points) on 16 vCPUs (Intel Xeon).", "Together these used 11 vCPU-hours."]}}